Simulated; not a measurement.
{"formula": "Tl3GdI6", "space_group": "C2", "property": "refractive index and optical absorption", "method": {"name": "r²SCAN+rVV10 by independent particles, moved to HSE06's gap, without excitons, local fields, phonons or spin–orbit coupling", "program": "dft", "known_error": "We have no test on magnets, and in our tests on 54 other crystals with direct gaps over 1.2 eV, it missed the refractive index measured below the gap by 3% on average."}, "notes": ["In a magnet one shift for all transitions is crude, and those within an ion's own shell, which colour many such crystals, are missing. If p, d or f levels of Tl and I form a band edge, spin–orbit coupling mixes them, which can brighten a weak or forbidden transition, though not one that parity forbids, and can shrink the spread between polarisations. r²SCAN+rVV10 misplaces the f levels of Gd, so the transitions from or to them are unreliable.", "Spin–orbit coupling, which is left out, narrows the band gap by an estimated 0.30 eV, and may move the onsets by as much.", "The onsets share the error of HSE06's gap. In our tests on ten halides of Tl or Pb, HSE06 without spin–orbit coupling missed the measured gap by 0.3 eV on average, either way.", "Coordinates of k are in the reciprocal axes of the conventional cell.", "The remaining notes are on the crystal's structure and ground state.", "Without spin–orbit coupling, the gap in r²SCAN+rVV10 of a halide of Tl or Pb is typically about 10% too narrow.", "With spin–orbit coupling a gap in r²SCAN+rVV10 is usually too narrow, so it needn't be nearer the real one than the gap without.", "r²SCAN+rVV10 can choose the wrong magnetic order, or give one to a crystal that really has none."], "caution": "Some of these results are doubtful; see the notes after them.", "values": {"refractive_index_at_long_wavelengths": 2.09, "electronic_permittivity": 4.35, "refractive_index_at_589_nm": 2.17, "refractive_index_at_589_nm_by_polarisation": {"at 35° from c": 2.11, "at 12° from a": 2.18, "along b": 2.2}, "birefringence_at_long_wavelengths": 0.079, "birefringence_at_589_nm": 0.094, "abbe_number": 19, "onset_of_direct_absorption_at_1_per_μm_eV": 4.33, "onset_above_band_gap_eV": 1.04, "onset_of_direct_absorption_at_10_per_μm_eV": 4.59, "direct_absorption_at_589_nm_per_μm": 0, "efficiency_of_an_ideal_solar_cell_0.5_μm_thick_by_direct_absorption_percent": 0.2}, "structure": {"cell": {"a": 8.316, "b": 14.651, "c": 7.92, "beta": 112.74}, "sites": [["Tl", "2a", 0, 0, 0], ["Tl", "2a", 0, 0.341, 0], ["Tl", "2b", 0, 0.8455, 0.5], ["Gd", "2a", 0, 0.669, 0], ["I", "4c", 0.2166, 0.6677, 0.7619], ["I", "4c", 0.2446, 0.8148, 0.2469], ["I", "4c", 0.2369, 0.5244, 0.2523]], "relaxed_in": "r²SCAN+rVV10", "starting_structure": "a calculated one, made by putting other elements into a structure from the Materials Project or the Crystallography Open Database and relaxing it with the learned potential PET-OMat"}, "ground_state": {"method": "r²SCAN+rVV10", "program": "dft", "energy_above_hull_meV_per_atom": 27, "magnetic_order": "ferromagnetic", "kind_of_order_is_decided_in_this_method": false}, "notes_on_the_results": {"notes": ["Every transition is moved up by 1.35 eV, which makes the least direct gap 3.49 eV, as in HSE06. The band gap in HSE06 is 3.28 eV, and without phonons nothing is absorbed between the two.", "The transition across r²SCAN+rVV10's least direct gap, at the zone-boundary point k = (0, 1, 0), is forbidden or nearly so: its Kane energy 2|p|²/m is under 0.01 eV. The first transition at that point whose mean Kane energy is 1 eV or more lies 1.00 eV higher.", "Direct absorption that is under 1 per μm, but can still matter in a thick piece, begins at the least direct gap of 3.49 eV.", "Some polarisation reaches 1 per μm at 3.76 eV, but from 3.82 to 4.02 eV none does, and only at 4.35 eV do they all. The first polarisation lies along b and the last along c, 90° apart. In between, the strongest absorption falls back to 0.46 per μm, at 3.95 eV.", "Up to 10 eV, the mean ε₂, smoothed by 0.1 eV, has a peak of 9.6 at 6.4 eV.", "A weaker band lies below the main absorption, and the onset at 1 per μm may be either's.", "The remaining notes are on the crystal's structure and ground state.", "The magnetic order is undecided, since the lowest states are too close to rank with confidence. The spins lie 7.9 Å or more apart and hardly couple, so they would be paramagnetic at all but the lowest temperatures."]}, "run_times": {"this_property": ["HSE06 single point with band energies (10 atoms, 3×3×3 k-mesh, bands at 7 k-points, spin-polarised): 1.8 min on 16 vCPUs (Intel Xeon).", "r²SCAN+rVV10 single point with independent-particle optics (10 atoms, 96 k-points, 48-point k-mesh for the optics, 169 bands, k·p interpolation between the k-points, spin-polarised): 3.1 min on 16 vCPUs (Intel Xeon).", "r²SCAN+rVV10 single point with independent-particle optics (10 atoms, 96 k-points, 1 k-point for the optics, 36 empty bands, spin-polarised): 2.8 min on 16 vCPUs (Intel Xeon).", "Together these used 2.0 vCPU-hours."]}}